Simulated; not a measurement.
{"formula": "CaCrO(AsO4)", "space_group": "C2/c", "property": "refractive index and optical absorption", "method": {"name": "r²SCAN+U by independent particles, moved to HSE06's gap, without excitons, local fields, phonons or spin–orbit coupling", "program": "dft", "known_error": "We have no test on magnets, and in our tests on 54 other crystals with direct gaps over 1.2 eV, it missed the refractive index measured below the gap by 3% on average."}, "notes": ["In a magnet one shift for all transitions is crude, and those within an ion's own shell, which colour many such crystals, are missing.", "The onsets share the error of HSE06's gap. In our tests on 44 magnetic insulators of 3d metals, HSE06 missed the measured gap, mostly an edge of absorption, by 0.7 eV on average, and was usually too wide.", "The remaining notes are on the crystal's structure and ground state.", "In our tests on oxides, the gap in r²SCAN with a U missed measured ones by 0.5 eV on average, and was about as often too wide as too narrow.", "r²SCAN+U can choose the wrong magnetic order, or give one to a crystal that really has none."], "structure": {"cell": {"a": 6.677, "b": 8.818, "c": 7.062, "beta": 113.59}, "sites": [["Ca", "4e", 0, 0.3224, 0.25], ["Cr", "4a", 0, 0, 0], ["As", "4e", 0, 0.681, 0.25], ["O", "4e", 0, 0.075, 0.25], ["O", "8f", 0.1094, 0.2115, 0.6162], ["O", "8f", 0.181, 0.4362, 0.9255]], "relaxed_in": "r²SCAN+U (U = 1 eV on Cr)", "starting_structure": "a calculated one from the Alexandria database"}, "values": {"refractive_index_at_long_wavelengths": 1.9, "electronic_permittivity": 3.6, "refractive_index_at_589_nm": 1.94, "refractive_index_at_589_nm_by_polarisation": {"nearly perpendicular to the bc plane": 1.86, "along b": 1.92, "at 7° from c": 2.02}, "birefringence_at_long_wavelengths": 0.145, "birefringence_at_589_nm": 0.159, "abbe_number": 32, "onset_of_direct_absorption_at_1_per_μm_eV": 3.69, "onset_above_band_gap_eV": 0.26, "onset_of_direct_absorption_at_10_per_μm_eV": 5.21, "direct_absorption_at_589_nm_per_μm": 0, "efficiency_of_an_ideal_solar_cell_0.5_μm_thick_by_direct_absorption_percent": 0.5}, "ground_state": {"method": "r²SCAN+U", "program": "dft", "energy_above_hull_meV_per_atom": 45, "magnetic_order": "antiferromagnetic"}, "notes_on_the_results": {"notes": ["Every transition is moved up by 1.47 eV, which makes the least direct gap 3.67 eV, as in HSE06. The band gap in HSE06 is 3.43 eV, and without phonons nothing is absorbed between the two.", "The transition across r²SCAN+U's least direct gap is weak: its Kane energy 2|p|²/m is 0.09 eV, as a mean over polarisations. That is summed over the 2 transitions within about 0.03 eV of the lowest. The first transition at that point whose mean Kane energy is 1 eV or more lies 1.97 eV higher.", "Some polarisation reaches 1 per μm at 3.67 eV, and at 3.80 eV all of them do, a spread of 0.12 eV. The first polarisation lies nearly perpendicular to the bc plane and the last at 18° from c, 79° apart.", "Up to 11 eV, the mean ε₂, smoothed, has peaks of 0.40 at 3.9 eV, 2.1 at 5.7 eV, 3.0 at 7.1 eV and 3.7 at 8.4 eV."]}, "run_times": {"this_property": ["HSE06 single point with band energies (32 atoms, 3×3×3 k-mesh, bands at 8 k-points, spin-polarised): 2.1 min on 16 vCPUs (AMD EPYC).", "r²SCAN+U single point with independent-particle optics, 2 runs (32 atoms, 120 k-points, spin-polarised): 65 s (1 k-point for the optics, 84 empty bands) and 47 min (127 empty bands) on 16 vCPUs (AMD EPYC).", "Together these used 13 vCPU-hours."]}}